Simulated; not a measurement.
{"formula": "W7Mo4Cr", "space_group": "P1", "property": "plasma frequency and Fermi velocity", "method": {"name": "r²SCAN", "program": "The DFT code and BoltzTraP2 26.3.1", "known_error": "In our tests on 28 metals, its plasma frequencies missed the measured ones by 13% in the median and were mostly too high, most of all in the magnets Fe and FeSn, at 1.7 and 2.6 times the measured."}, "notes": ["BoltzTraP2 interpolated the bands from 14376 irreducible k-points. The sums over the Fermi surface are at 300 K, without spin–orbit coupling. The plasma frequency is Drude's, unscreened. All electrons are taken to have one mean free path λ, which isn't calculated. Correlations that make electrons heavier are left out.", "These are the figures of the magnetic order that is given, and can change much with that order.", "The remaining notes are on the crystal's structure and ground state.", "r²SCAN puts the magnetic metals Cr, Fe and Co too low in energy beside many of their compounds, so one that has been made can seem unstable, most of all where that element is among its competing phases.", "r²SCAN can give a metal moments that are too large, or that the real one lacks, and can choose the wrong order."], "values": {"plasma_frequency_eV": 5.12, "rms_fermi_velocity_1e5_m_per_s": 5.75, "resistivity_times_mean_free_path_1e-16_ohm_m2": 11.7, "lowest_plasma_frequency_eV": 4.81, "highest_plasma_frequency_eV": 5.4, "resistivity_times_mean_free_path_along_best_axis_1e-16_ohm_m2": 10.7, "resistivity_times_mean_free_path_along_worst_axis_1e-16_ohm_m2": 13.2}, "structure": {"cell": {"a": 2.726, "b": 7.707, "c": 9.298, "alpha": 106.05, "beta": 95.62, "gamma": 89.99}, "sites": [["W", "1a", 0, 0, 0], ["W", "1a", 0.0839, 0.5781, 0.2472], ["W", "1a", 0.1715, 0.1644, 0.5002], ["W", "1a", 0.2547, 0.7473, 0.751], ["W", "1a", 0.7487, 0.2481, 0.2469], ["W", "1a", 0.8323, 0.8308, 0.5002], ["W", "1a", 0.9153, 0.4132, 0.7536], ["Mo", "1a", 0.4181, 0.9138, 0.2495], ["Mo", "1a", 0.5003, 0.4971, 0.5002], ["Mo", "1a", 0.5875, 0.0835, 0.7531], ["Mo", "1a", 0.6691, 0.6609, 0.0002], ["Cr", "1a", 0.3356, 0.3306, 0.0006]], "relaxed_in": "r²SCAN", "starting_structure": "a calculated one from the Alexandria database"}, "ground_state": {"method": "r²SCAN", "program": "dft", "energy_above_hull_meV_per_atom": 56, "magnetic_order": "antiferromagnetic"}, "notes_on_the_results": {"notes": ["The plasma frequency is 5.40 eV at 2° from the normal to the bc plane, 5.14 at 14° from [011] and 4.81 at 4° from [01−1], with a root mean square of 5.12. On their own k-mesh, these sums have 0.47 states per eV and atom at the Fermi level.", "The resistivity times λ is 10.7 × 10⁻¹⁶ Ω m² at 2° from the normal to the bc plane, 11.5 at 9° from [011] and 13.2 at 2° from [01−1], with a harmonic mean of 11.7."]}, "run_times": {"this_property": ["r²SCAN single point with band energies, 99 runs (24 atoms, 270 k-points, spin-polarised): from 3.1 min (bands at 160 k-points) to 8.1 min (bands at 282 k-points) on 16 vCPUs, summing to 8.5 h.", "BoltzTraP2, band interpolation and Boltzmann transport, 4 runs (24 atoms): from 8 s (32 bands, 121 irreducible k-points) to 33 s (34 bands, 2,308 irreducible k-points) on 4 vCPUs (AMD EPYC), summing to 64 s.", "BoltzTraP2, band interpolation and Boltzmann transport, 2 runs (24 atoms, 34 bands): 1.9 min (6,461 irreducible k-points) and 11 min (14,376 irreducible k-points) on 32 vCPUs (Intel Xeon).", "Together these used 144 vCPU-hours."]}}